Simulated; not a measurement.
{"formula": "NpFe4P12", "space_group": "Im-3", "property": "refractive index and optical absorption", "method": {"name": "r²SCAN by independent particles, moved to HSE06's gap, without excitons, local fields, phonons or spin–orbit coupling", "program": "dft", "known_error": "In our test on pyrite, in which so large a shift was set by d levels, this method put the edge of absorption over 1 eV too high."}, "notes": ["Spin–orbit coupling, which is left out, splits a partly filled f shell, and may change the gap and this spectrum markedly.", "The onsets share the error of HSE06's gap. We have no test on such magnets, and in our tests on four magnetic dioxides of actinides HSE06 missed the measured gap by 0.3 eV on average.", "The remaining notes are on the crystal's structure and ground state.", "A partly filled 5f shell has several states in r²SCAN, and a calculation can end in one that is up to 0.1 eV per atom above the lowest, with another gap and another ranking of the magnetic orders.", "The ground state's moments on neptunium are the spins alone, without the orbital moments that spin–orbit coupling brings. The real moments on neptunium, and their order, may be quite different, or they may vanish.", "r²SCAN can choose the wrong magnetic order, or give one to a crystal that really has none."], "caution": "Some of these results are doubtful; see the notes after them.", "values": {"refractive_index_at_long_wavelengths": 4.39, "electronic_permittivity": 19.3, "refractive_index_at_589_nm": 4.81, "abbe_number": null, "onset_of_direct_absorption_at_1_per_μm_eV": 0.81, "onset_above_band_gap_eV": 0.18, "onset_of_direct_absorption_at_10_per_μm_eV": 1.45, "direct_absorption_at_589_nm_per_μm": 10, "efficiency_of_an_ideal_solar_cell_0.5_μm_thick_by_direct_absorption_percent": 17.5}, "structure": {"cell": {"a": 7.743}, "sites": [["Np", "2a", 0, 0, 0], ["Fe", "8c", 0.25, 0.25, 0.25], ["P", "24g", 0, 0.151, 0.35]], "relaxed_in": "r²SCAN", "starting_structure": "a calculated one from the Materials Project"}, "ground_state": {"method": "r²SCAN", "program": "dft", "energy_above_hull_meV_per_atom": 0, "magnetic_order": "ferromagnetic"}, "notes_on_the_results": {"notes": ["The shift to HSE06's gap, of 0.44 eV, is probably set by d or f levels. It would then be false for the other transitions, and this spectrum far from the real one.", "Every transition is moved up by 0.44 eV, which makes the least direct gap 0.78 eV, as in HSE06. The band gap in HSE06 is 0.63 eV, and without phonons nothing is absorbed between the two.", "The transition across r²SCAN's least direct gap, at Γ, is weak: its Kane energy 2|p|²/m is 0.59 eV, as a mean over polarisations. That is summed over the 3 transitions within about 0.03 eV of the lowest. The first transition at that point whose mean Kane energy is 1 eV or more lies 1.27 eV higher.", "Up to 8 eV, the mean ε₂, smoothed by 0.1 eV, has peaks of 8.7 at 1.6 eV and 26 at 4.8 eV.", "Light of 589 nm lies above the direct gap, so the index there is the real part of a complex one, which we haven't tested and which can change fast with the wavelength. The index rises by 0.5276 from 656 to 486 nm, for an Abbe number of 7.3, which doesn't count, since the crystal absorbs at or near those wavelengths.", "Sunlight (AM1.5G) offers 61.2 mA/cm² above the band gap of 0.63 eV, of which a film 500 nm thick on a mirror, with no reflection at its front, absorbs 52.9 by direct transitions. With only the radiative loss of a perfect absorber with that gap, a film's efficiency would be 17.5%. That is as uncertain as the absorption near the edge.", "The shift exceeds the gap that it corrects, so the strength of the absorption near the edge is uncertain. Where that absorption is strong, the index is uncertain too, even at long wavelengths. In a magnet one shift for all transitions is crude, and those within an ion's own shell, which colour many such crystals, are missing. With Np, spin–orbit coupling could lower the edge by anything from almost nothing to about 1.2 eV, and no value from this spectrum is corrected for that. If p, d or f levels of Np form a band edge, spin–orbit coupling mixes them, which can brighten a weak or forbidden transition, though not one that parity forbids. r²SCAN misplaces the f levels of Np, so the transitions from or to them are unreliable.", "If this gap lies between the filled and the empty d levels of Fe, HSE06 may overstate it, since in pyrite it sets such levels over 1 eV farther apart than GW does (Zhang and Jiang, 2021, Front. Chem. 9, 747972). The onsets would then be too high, and the index too low.", "The remaining notes are on the crystal's structure and ground state.", "In r²SCAN, a gap as narrow as this crystal's is often half the real one, or less."]}, "run_times": {"this_property": ["HSE06 single point with band energies, 2 runs (17 atoms, 3×3×3 k-mesh, bands at 4 k-points, spin-polarised): 1.9 to 2.5 min each on 16 vCPUs (AMD EPYC).", "PBEsol+U single point, 2 runs (17 atoms, 3×3×3 k-mesh, spin-polarised): 9 to 15 s each on 4 vCPUs (Intel Xeon).", "PBEsol+U search for the lowest filling of the orbitals (17 atoms, 3×3×3 k-mesh, spin-polarised, light settings): 15 s on 4 vCPUs (Intel Xeon).", "r²SCAN single point with independent-particle optics, 2 runs (17 atoms, 6×6×6 k-mesh, spin-polarised): 69 s (1 k-point for the optics, 52 empty bands) and 10 min (83 empty bands, k·p interpolation between the k-points) on 4 vCPUs (Intel Xeon).", "Together these used 2.0 vCPU-hours."]}}